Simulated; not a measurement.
{"formula": "TbRhGe2", "space_group": "Immm", "property": "relaxed structure and formation energy", "method": {"name": "r²SCAN", "program": "our DFT code", "known_error": "On compounds of trivalent lanthanides with 4f in the core in our tests, it missed measured volumes by 1.5% and five formation enthalpies by 0.1 eV per atom on average. Its competing phases and elements may have used any of our builds. Put on one zero, their energies agreed within 0.13 meV per atom in nine of ten, but about one magnetic run in fifty ended in another state."}, "notes": ["A learned potential took the relaxation's first steps, and DFT finished it. No distortion of lower symmetry was looked for, except any that an order of spins or orbitals brings, so the crystal may be unstable against one.", "The hull is built from a list of measured and predicted phases of these elements, in the same method. Most of those were relaxed by a learned potential and then loosely by DFT, which in a few left the potential's cell as it was.", "The states at the Fermi level are averaged over about 0.1 eV.", "A label such as Tb1 counts that element's sites, in the structure's order.", "The formation energy is relative to hcp Tb (taken without spin, though weak 5d moments would lower that metal by about 20 meV per atom in r²SCAN with 4f frozen), fcc Rh and diamond Ge.", "Tb is calculated as trivalent, with its 4f electrons held in the core, so their moment and levels are left out. Its PAW file is pslibrary's, regenerated with an added f projector that was set by agreement with VASP.", "Holding 4f in the core leaves false steps in formation energy from one lanthanide to the next. The energy above the hull mostly cancels these steps. A frozen 4f shell overstates the lanthanides' contraction."], "caution": "Some of these results are doubtful; see the notes after them.", "structure": {"cell": {"a": 4.278, "b": 8.862, "c": 15.896}, "sites": [["Tb", "4g", 0, 0.2362, 0], ["Tb", "4i", 0, 0, 0.2063], ["Rh", "8l", 0, 0.2479, 0.3535], ["Ge", "4i", 0, 0, 0.4213], ["Ge", "4j", 0.5, 0, 0.0774], ["Ge", "8l", 0, 0.3461, 0.198]], "relaxed_in": "r²SCAN", "before_relaxation": {"source": "a calculated one from the Open Quantum Materials Database", "space_group": "Immm", "cell": {"a": 4.311, "b": 8.948, "c": 15.959}, "sites": [["Tb", "4g", 0, 0.2316, 0], ["Tb", "4i", 0, 0, 0.2066], ["Rh", "8l", 0, 0.2487, 0.3531], ["Ge", "4i", 0, 0, 0.4208], ["Ge", "4j", 0.5, 0, 0.0782], ["Ge", "8l", 0, 0.3471, 0.1975]]}}, "values": {"formation_energy_eV_per_atom": -0.909, "energy_above_hull_meV_per_atom": 0, "band_gap_eV": 0.0, "states_at_fermi_level_per_eV_per_atom": 0.25, "unenhanced_sommerfeld_coefficient_mJ_per_K2_per_mol_of_atoms": 0.59, "density_g_per_cm3": 8.97, "volume_Å3_per_atom": 18.83, "magnetic_order_without_4f_moments": "none", "dimensions_of_bonding": 3, "is_polar": false, "nearest_neighbours_Å": {"Rh–Ge": 2.44, "Ge–Ge": 2.46, "Tb–Ge": 2.96, "Tb–Rh": 3.17}, "neighbours": {"Tb1": "4 Rh at 3.17 Å and 10 Ge (4 at 3.24, 2 at 3.29 and 4 at 3.41 Å)", "Tb2": "9 Ge (6 at 2.96, 2 at 3.07 and 1 at 3.42 Å) and 6 Rh (2 at 3.21 and 4 at 3.24 Å)", "Rh": "5 Ge at 2.44 to 2.62 Å and 5 Tb (2 at 3.17, 1 at 3.21 and 2 at 3.24 Å)", "Ge1": "2 Rh at 2.45 Å, 1 Ge at 2.50 Å and 5 Tb (4 at 3.41 and 1 at 3.42 Å) [4 more Ge at 3.17 Å]", "Ge2": "1 Ge at 2.46 Å, 2 Rh at 2.49 Å and 6 Tb (2 at 2.96 and 4 at 3.24 Å)", "Ge3": "3 Rh (2 at 2.44 and 1 at 2.62 Å), 1 Ge at 2.73 Å and 4 Tb (2 at 2.96, 1 at 3.07 and 1 at 3.29 Å) [4 more Ge at 3.17 to 3.20 Å]"}, "shortest_distances_of_other_pairs_Å": {"Tb–Tb": 3.89, "Rh–Rh": 3.93}, "lowest_mixture_of_other_formulas": [{"formula": "Tb5Rh4Ge10", "space_group": "P4/mbm", "share_of_atoms": 0.792, "formation_energy_eV_per_atom": -0.874, "structure_is_from": "the Materials Project"}, {"formula": "TbRh2Ge2", "space_group": "I4/mmm", "share_of_atoms": 0.208, "formation_energy_eV_per_atom": -0.966, "structure_is_from": "the Materials Project"}], "energy_above_that_mixture_meV_per_atom": -15}, "notes_on_the_results": {"notes": ["Learned potentials relaxed some other structures of this formula and put them higher, and DFT didn't calculate them, so one may still be lower. The nearest is in space group Cmcm, and is estimated to lie about 45 meV per atom higher.", "The relaxed crystal is itself among the listed phases, one built by analogy with a form of TbIrGe₂.", "No lower state came from starting with parallel spins.", "Its electrons could fill whole bands, but these overlap the next by at least 1.84 eV."]}, "run_times": {"relaxation_and_ground_state": ["The learned potential PET-OMat, first guess at the structure, which DFT may not use (16 atoms): 11 s on 4 vCPUs (AMD EPYC).", "Our DFT code, r²SCAN single point, 2 runs (16 atoms): 12 s (120 k-points, light settings) and 28 s (40 k-points, spin-polarised) on 4 vCPUs (AMD EPYC).", "Our DFT code, r²SCAN single point, 3 runs (16 atoms): from 11 s (120 k-points, spin-polarised, light settings) to 17 s (288 k-points) on 16 vCPUs (AMD EPYC), summing to 39 s.", "Our DFT code, r²SCAN relaxation (16 atoms, 135 k-points, 5 steps): 15 s on 16 vCPUs (AMD EPYC).", "Our DFT code, r²SCAN single point with band energies (16 atoms, 160 k-points, bands at 176 k-points): 29 s on 16 vCPUs (AMD EPYC).", "Together these used 26 vCPU-minutes."]}}